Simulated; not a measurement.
{"formula": "MnPO4", "space_group": "C2/c", "property": "magnetic ordering temperature, exchange couplings and magnons", "method": {"name": "r²SCAN+U (U = 1.7 eV on Mn) fit to collinear orders' energies, with a classical Monte Carlo", "program": "The DFT code and UppASD 6.0.2", "known_error": "On oxides and fluorides with a U it was mostly too low, and came within a quarter of the measured ordering temperature for 7 of 9 in our first test but only 1 of 11 in a second, where it gave 0.1 to 2 times the measured one, and it was far too high for a ferromagnetic iodide."}, "notes": ["These values belong to the calculated collinear order, which may well not be the real one, and another order would have others.", "The couplings are from the energies of collinear orders, with the relaxed crystal held. 24 runs were made, in cells of up to 48 atoms. The k-meshes have 16 to 36 points.", "The model leaves out anisotropy, which can hold a collinear order against a small gain.", "The Curie–Weiss temperature is much rougher than an ordering temperature, and can have the wrong sign where couplings compete.", "A coupling's neighbours are the number of such pairs that an atom of its first site has, on average.", "With the same couplings, quantum spins S would have mean-field and Curie–Weiss temperatures (S + 1)/S times as large as these classical ones.", "With a U the couplings and magnons may still be too strong. Classical spins order too low, which can hide that in the temperature.", "The remaining notes are on the crystal's structure and ground state.", "In our tests on oxides, the gap in r²SCAN with a U missed measured ones by 0.5 eV on average, and was about as often too wide as too narrow.", "r²SCAN+U can choose the wrong magnetic order, or give one to a crystal that really has none."], "caution": "Some of these results are doubtful; see the notes after them.", "values": {"neel_temperature_K": 11, "mean_field_temperature_K": 25, "curie_weiss_temperature_K": -13, "model_keeps_the_order": false, "magnon_bandwidth_meV": null, "mean_spins_with_what_they_induce_μB": {"Mn": 4.0}, "chief_couplings": [{"pair": "Mn–Mn", "distance_Å": 3.17, "neighbours": 1, "spins": "opposed", "J_meV": -2.01}, {"pair": "Mn–Mn", "distance_Å": 4.27, "neighbours": 1, "spins": "opposed", "J_meV": -0.91}, {"pair": "Mn–Mn", "distance_Å": 4.84, "neighbours": 1, "spins": "opposed", "J_meV": 0.66}, {"pair": "Mn–Mn", "distance_Å": 4.89, "neighbours": 1, "spins": "opposed", "J_meV": 0.38}, {"pair": "Mn–Mn", "distance_Å": 5.07, "neighbours": 1, "spins": "opposed", "J_meV": -1.19}, {"pair": "Mn–Mn", "distance_Å": 5.08, "neighbours": 2, "spins": "parallel", "J_meV": -0.84}, {"pair": "Mn–Mn", "distance_Å": 5.33, "neighbours": 2, "spins": "opposed", "J_meV": -0.88}, {"pair": "Mn–Mn", "distance_Å": 6.02, "neighbours": 2, "spins": "parallel", "J_meV": 1.28}, {"pair": "Mn–Mn", "distance_Å": 6.02, "neighbours": 2, "spins": "parallel", "J_meV": 0.16}, {"pair": "Mn–Mn", "distance_Å": 6.02, "neighbours": 2, "spins": "parallel", "J_meV": 0.14}, {"pair": "Mn–Mn", "distance_Å": 6.44, "neighbours": 1, "spins": "opposed", "J_meV": 0.03}, {"pair": "Mn–Mn", "distance_Å": 7.08, "neighbours": 2, "spins": "parallel", "J_meV": 0.01}]}, "measured": ["Measured on MnPO4 (phase not stated): Curie-Weiss temperature -53 K."], "structure": {"cell": {"a": 9.364, "b": 7.573, "c": 9.999, "beta": 113.73}, "sites": [["Mn", "8f", 0.2249, 0.0601, 0.4269], ["P", "8f", 0.0772, 0.2238, 0.0769], ["O", "8f", 0.1076, 0.2374, 0.4774], ["O", "8f", 0.1107, 0.1324, 0.9564], ["O", "8f", 0.1276, 0.4174, 0.0949], ["O", "8f", 0.1429, 0.1246, 0.2184]], "relaxed_in": "r²SCAN+U (U = 1.7 eV on Mn)", "starting_structure": "a calculated one from the Alexandria database"}, "ground_state": {"method": "r²SCAN+U", "program": "dft", "energy_above_hull_meV_per_atom": 64, "magnetic_order": "antiferromagnetic"}, "notes_on_the_results": {"notes": ["They are fitted to E = −Σ J e·e over pairs of unit vectors, so a positive J favours parallel spins. There are 14 couplings, out to 7.3 Å, which take in those of longer bonds. Of the couplings, 2 are too small to tell from none, and taken as none. The fit misses the energies by 0.01 meV per spin, where those energies span 6.6 meV per spin.", "All of one atom's couplings add up to: Mn +6.31 meV. In such a sum each counts as positive where it favours this order. In the model, parallel spins lie 4.8 meV per spin above this order, with the structure held.", "Cooled in UppASD, the model ends in a spiral or canted state, 0.03 meV per spin below this order. That gain is 0.8% of the cooled state's energy. In that state the Mn–Mn pairs at 5.08 Å that are parallel in this order have a mean cosine of +0.31, and the Mn–Mn pairs at 6.02 Å that are parallel in this order have a mean cosine of +0.77.", "In a classical Monte Carlo (UppASD) the cooled state orders at 11 K, against 25 K in mean field. That state isn't the collinear order that was calculated, but is nearly level with it and has no net moment either, so its temperatures are taken for the crystal's. Couplings that oppose this order cancel 30% of those that favour it. The Monte Carlo's figure is sensitive to errors in that share.", "The remaining notes are on the crystal's structure and ground state.", "The crystal lies 64 meV per atom above another structure of this formula, one built by analogy with a form of MnAsO₄, in space group P2_1/c.", "In rougher runs, whose k-points may differ, another magnetic order lies only 1.7 meV per Mn above the one that is given, and has a gap in r²SCAN+U that is about 0.4 eV narrower."]}, "run_times": {"this_property": ["r²SCAN+U single point, 24 runs (spin-polarised): from 11 s (24 atoms, 36 k-points) to 57 s (48 atoms, 16 k-points) on 16 vCPUs (Intel Xeon), summing to 10 min.", "UppASD, classical Heisenberg Monte Carlo temperature scan with the model's ground state (4 spins and 36 couplings per cell, supercells of some thousands of spins): 37 s on 16 vCPUs (AMD EPYC).", "Together these used 2.9 vCPU-hours."]}}